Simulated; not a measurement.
{"formula": "La2Au4GaSi3", "space_group": "P-4m2", "property": "relaxed structure and formation energy", "method": {"name": "r²SCAN", "program": "our DFT code", "known_error": "On alloys and other crystals with few anions or none in our tests, it missed measured formation enthalpies by 0.05 eV per atom and volumes by 1.5% on average. Its competing phases and elements may have used any of our builds. Put on one zero, their energies agreed within 0.13 meV per atom in nine of ten, but about one magnetic run in fifty ended in another state."}, "notes": ["A learned potential took the relaxation's first steps, and DFT finished it. No distortion of lower symmetry was looked for, except any that an order of spins or orbitals brings, so the crystal may be unstable against one.", "The values with spin–orbit coupling rest on a further run, with no atom moved. All the others leave it out. In our tests on six compounds, our DFT code and VASP differed by 0.01 eV per atom on average in the coupling's effect on the formation energy.", "The hull is built from a list of measured and predicted phases of these elements, in the same method. Most of those were relaxed by a learned potential and then loosely by DFT, which in a few left the potential's cell as it was.", "In our tests the cohesive energies of 22 transition metals missed by 0.4 eV per atom on average, and a compound carries its elements' errors in proportion.", "The states at the Fermi level are averaged over about 0.1 eV.", "A label such as Au1 counts that element's sites, in the structure's order.", "The formation energy is relative to double hcp La, fcc Au, α-Ga and diamond Si.", "Our list of phases has no other structure of this formula, so none was compared."], "structure": {"cell": {"a": 4.381, "c": 10.375}, "sites": [["La", "2g", 0, 0.5, 0.2477], ["Au", "1a", 0, 0, 0], ["Au", "1b", 0.5, 0.5, 0], ["Au", "2g", 0, 0.5, 0.6306], ["Ga", "1c", 0.5, 0.5, 0.5], ["Si", "1d", 0, 0, 0.5], ["Si", "2g", 0, 0.5, 0.8682]], "relaxed_in": "r²SCAN", "before_relaxation": {"source": "a calculated one from the Alexandria database", "space_group": "P-4m2", "cell": {"a": 4.407, "c": 10.453}, "sites": [["La", "2g", 0, 0.5, 0.247], ["Au", "1a", 0, 0, 0], ["Au", "1b", 0.5, 0.5, 0], ["Au", "2g", 0, 0.5, 0.6326], ["Ga", "1c", 0.5, 0.5, 0.5], ["Si", "1d", 0, 0, 0.5], ["Si", "2g", 0, 0.5, 0.8687]]}}, "values": {"formation_energy_eV_per_atom": -0.711, "energy_above_hull_meV_per_atom": 0, "cohesive_energy_eV_per_atom": 4.55, "band_gap_eV": 0.0, "states_at_fermi_level_per_eV_per_atom": 0.36, "unenhanced_sommerfeld_coefficient_mJ_per_K2_per_mol_of_atoms": 0.85, "density_g_per_cm3": 10.17, "volume_Å3_per_atom": 19.92, "magnetic_order": "none", "formation_energy_with_spin_orbit_eV_per_atom": -0.743, "band_gap_with_spin_orbit_eV": 0.0, "states_at_fermi_level_with_spin_orbit_per_eV_per_atom": 0.36, "dimensions_of_bonding": 3, "is_polar": false, "nearest_neighbours_Å": {"Au–Si": 2.47, "Au–Ga": 2.58, "La–Si": 3.32}, "neighbours": {"La": "6 Si (4 at 3.32 and 2 at 3.41 Å), 8 Au (4 at 3.35 and 4 at 3.38 Å) and 2 Ga at 3.41 Å [1 more Si at 3.94 Å]", "Au1 and Au2": "4 Si at 2.58 Å, 4 Au at 3.10 Å and 4 La at 3.38 Å", "Au3": "3 Si (1 at 2.47 and 2 at 2.58 Å), 2 Ga at 2.58 Å and 4 La at 3.35 Å", "Ga": "4 Au at 2.58 Å, 4 Si at 3.10 Å and 4 La at 3.41 Å", "Si1": "4 Au at 2.58 Å, 4 Ga at 3.10 Å and 4 La at 3.41 Å", "Si2": "5 Au (1 at 2.47 and 4 at 2.58 Å) and 4 La at 3.32 Å [1 more La at 3.94 Å]"}, "lowest_mixture_of_other_formulas": [{"formula": "LaAu2Si2", "space_group": "I4/mmm", "share_of_atoms": 0.75, "formation_energy_eV_per_atom": -0.693, "structure_is_from": "the Materials Project"}, {"formula": "LaAu2Ga2", "space_group": "P4/nmm", "share_of_atoms": 0.25, "formation_energy_eV_per_atom": -0.76, "structure_is_from": "Alexandria"}], "energy_above_that_mixture_meV_per_atom": -1}, "notes_on_the_results": {"notes": ["The relaxed crystal is itself among the listed phases, one from Alexandria.", "No lower state came from starting with parallel or opposed spins."]}, "run_times": {"relaxation_and_ground_state": ["The learned potential PET-MAD, first guess at the structure, which DFT may not use (10 atoms): 15 s on 4 vCPUs (AMD EPYC).", "Our DFT code, r²SCAN single point, 8 runs (10 atoms): from 13 s (196 k-points, light settings) to 30 s (432 k-points) on 4 vCPUs (AMD EPYC), summing to 2.8 min.", "Our DFT code, r²SCAN single point, 4 runs (20 atoms, spin-polarised, light settings): from 16 s (98 k-points) to 30 s (96 k-points) on 16 vCPUs (AMD EPYC), summing to 88 s.", "Our DFT code, r²SCAN relaxation, 2 runs (10 atoms, 4 steps): 10 s (196 k-points) and 15 s (432 k-points) on 16 vCPUs (AMD EPYC).", "Our DFT code, r²SCAN single point with band energies (10 atoms, 256 k-points, bands at 115 k-points): 13 s on 16 vCPUs (AMD EPYC).", "Our DFT code, r²SCAN single point with density of states (10 atoms, 147 k-points, 1,176-point k-mesh for the density of states): 10 s on 16 vCPUs (AMD EPYC).", "Our DFT code, r²SCAN+SOC single point with density of states (10 atoms, 147 k-points, 1,176-point k-mesh for the density of states): 39 s on 16 vCPUs (AMD EPYC).", "Together these used 59 vCPU-minutes."]}}